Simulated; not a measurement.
{"material": "amorphous Ti₀.₆La₀.₄O₁.₁N₀.₄₇ on GaN", "family": "amorphous insulators on GaN and silicon carbide", "design": {"channel": "GaN", "host": "Ti", "guest": "La", "share": 0.4, "nitrogen": 0.3}, "what": "one periodic stack of amorphous Ti₀.₆La₀.₄O₁.₁N₀.₄₇ and GaN(0001), with two interfaces", "formula": "Ga120La17Ti26H18N143O52", "method": "Quenched from the melt with the learned potential PET-MAD, and partly relaxed in r²SCAN with the channel's inner planes held. The barriers use this stack's line-up, HSE06 edges for the channel, and dielectric-dependent PBE0 edges for the vibrating glass. The channel is two mirrored halves, whose backs are capped with hydrogen and face each other across a gap.", "check_against_measurements": {"summary": "Barriers for holes were compared with 18 photoemission values from three groups, mostly of simple oxides on GaN. A change of insulator within one group's values was 0.63 eV off, against 1.03 eV for predicting no change, but among the metal oxides alone it was hardly better than predicting no change. Barriers for electrons failed the same check (1.6 eV off, no better than no change), and oxynitrides, the interface's own dipole and the other properties are unchecked.", "properties": {"barrier for holes": {"bar": "missed, with an error in a change of 0.63 eV, where 0.5 was allowed and predicting no change gives 1.03", "least_change_taken_as_resolved": "0.65 eV"}}, "failed": {"barrier for electrons": "an error in a change of 1.63 eV, against a bar of 0.50 and 1.60 for predicting no change"}}, "known_limit": "Against 12 measured cases on GaN and SiC, ten of this method's conduction edges were within about 0.8 eV, as often high as low. MgO's was about 3 eV too low, and that of an oxide of Al and Ti 1.5 eV too high. So a change in the barrier for electrons between insulators was no better than predicting none.", "caveats": ["By our own rule, a cell is partly crystallised if its cations' strongest Bragg peak is over half a perfect crystal's. Glassy ones have 0.15 to 0.4 of it, and some lie between.", "The hybrid's gaps of these glasses can miss those of real films by about 2 eV either way. Silica's is 9.9 eV against a measured 8.9 (Afanas'ev and Stesmans, 2000), and MgO's barriers on GaN are 2.3 eV for holes and 0.1 for electrons, against a measured 1.2 and 2.8 (Supardan and colleagues, 2019)."], "against_photoemission": "This very pair wasn't compared. In the check's TiO₂ on GaN, the insulator's conduction edge over the channel's valence edge is 0.53 eV above one group's measured value, and the barrier for holes is 0.34 eV above one group's measured value. Nitrogen moves the valence edge, and this design may miss by another amount.", "quench_ps": 13.8, "partly_crystallised": false, "strongest_bragg_peak_of_the_cations": 0.205, "barriers_ev": {"electrons": 0.899, "holes": -0.328}, "r2scan_gap_at_one_k_point_ev": 1.918, "largest_force_left_ev_angstrom": 0.216, "structure_from_learned_potential": {"lattice_angstrom": [[9.567, 5.524, 0.0], [-9.567, 5.524, 0.0], [0.0, 0.0, 46.803]], "sites_fractional": [["Ga", 0.9956, 0.4992, 0.6019], ["Ga", 0.1658, 0.8363, 0.5907], ["Ga", 0.9998, 0.0011, 0.5996], ["Ga", 0.1636, 0.3322, 0.5987], ["Ga", 0.3326, 0.6691, 0.6012], ["Ga", 0.3329, 0.1692, 0.6008], ["Ga", 0.5016, 0.501, 0.6036], ["Ga", 0.6709, 0.831, 0.5996], ["Ga", 0.5018, 0.0003, 0.597], ["Ga", 0.667, 0.3408, 0.5982], ["Ga", 0.8383, 0.6674, 0.5979], ["Ga", 0.8307, 0.17, 0.6011], ["N", 0.1652, 0.6667, 0.5869], ["N", 0.3344, 0.0021, 0.5845], ["N", 0.1657, 0.1662, 0.5861], ["N", 0.3336, 0.5028, 0.5872], ["N", 0.5015, 0.8307, 0.5868], ["N", 0.4962, 0.3365, 0.5857], ["N", 0.667, 0.6638, 0.5862], ["N", 0.8331, 0.0031, 0.5867], ["N", 0.6671, 0.1706, 0.5853], ["N", 0.8361, 0.5014, 0.5843], ["N", 0.0004, 0.8381, 0.5837], ["N", 0.9984, 0.3349, 0.5863], ["Ga", 0.1662, 0.6637, 0.5437], ["Ga", 0.3354, 0.0028, 0.5427], ["Ga", 0.1669, 0.1666, 0.5442], ["Ga", 0.3344, 0.5002, 0.545], ["Ga", 0.5002, 0.8321, 0.5442], ["Ga", 0.4994, 0.3346, 0.5444], ["Ga", 0.6655, 0.665, 0.5444], ["Ga", 0.8332, 0.001, 0.5445], ["Ga", 0.668, 0.1682, 0.5438], ["Ga", 0.8339, 0.4998, 0.5435], ["Ga", 0.998, 0.8339, 0.5423], ["Ga", 0.9994, 0.3333, 0.5445], ["N", 0.0, 0.5, 0.5303], ["N", 0.1667, 0.8333, 0.5303], ["N", 0.0, 0.0, 0.5303], ["N", 0.1667, 0.3333, 0.5303], ["N", 0.3333, 0.6667, 0.5303], ["N", 0.3333, 0.1667, 0.5303], ["N", 0.5, 0.5, 0.5303], ["N", 0.6667, 0.8333, 0.5303], ["N", 0.5, 0.0, 0.5303], ["N", 0.6667, 0.3333, 0.5303], ["N", 0.8333, 0.6667, 0.5303], ["N", 0.8333, 0.1667, 0.5303], ["Ga", 0.0, 0.5, 0.4885], ["Ga", 0.1667, 0.8333, 0.4885], ["Ga", 0.0, 0.0, 0.4885], ["Ga", 0.1667, 0.3333, 0.4885], ["Ga", 0.3333, 0.6667, 0.4885], ["Ga", 0.3333, 0.1667, 0.4885], ["Ga", 0.5, 0.5, 0.4885], ["Ga", 0.6667, 0.8333, 0.4885], ["Ga", 0.5, 0.0, 0.4885], ["Ga", 0.6667, 0.3333, 0.4885], ["Ga", 0.8333, 0.6667, 0.4885], ["Ga", 0.8333, 0.1667, 0.4885], ["N", 0.1667, 0.6667, 0.4748], ["N", 0.3333, 1.0, 0.4748], ["N", 0.1667, 0.1667, 0.4748], ["N", 0.3333, 0.5, 0.4748], ["N", 0.5, 0.8333, 0.4748], ["N", 0.5, 0.3333, 0.4748], ["N", 0.6667, 0.6667, 0.4748], ["N", 0.8333, 1.0, 0.4748], ["N", 0.6667, 0.1667, 0.4748], ["N", 0.8333, 0.5, 0.4748], ["N", 0.0, 0.8333, 0.4748], ["N", 1.0, 0.3333, 0.4748], ["Ga", 0.1667, 0.6667, 0.433], ["Ga", 0.3333, 1.0, 0.433], ["Ga", 0.1667, 0.1667, 0.433], ["Ga", 0.3333, 0.5, 0.433], ["Ga", 0.5, 0.8333, 0.433], ["Ga", 0.5, 0.3333, 0.433], ["Ga", 0.6667, 0.6667, 0.433], ["Ga", 0.8333, 1.0, 0.433], ["Ga", 0.6667, 0.1667, 0.433], ["Ga", 0.8333, 0.5, 0.433], ["Ga", 0.0, 0.8333, 0.433], ["Ga", 1.0, 0.3333, 0.433], ["N", 0.0, 0.5, 0.4193], ["N", 0.1667, 0.8333, 0.4193], ["N", 0.0, 0.0, 0.4193], ["N", 0.1667, 0.3333, 0.4193], ["N", 0.3333, 0.6667, 0.4193], ["N", 0.3333, 0.1667, 0.4193], ["N", 0.5, 0.5, 0.4193], ["N", 0.6667, 0.8333, 0.4193], ["N", 0.5, 0.0, 0.4193], ["N", 0.6667, 0.3333, 0.4193], ["N", 0.8333, 0.6667, 0.4193], ["N", 0.8333, 0.1667, 0.4193], ["Ga", 0.0, 0.5, 0.3775], ["Ga", 0.1667, 0.8333, 0.3775], ["Ga", 0.0, 0.0, 0.3775], ["Ga", 0.1667, 0.3333, 0.3775], ["Ga", 0.3333, 0.6667, 0.3775], ["Ga", 0.3333, 0.1667, 0.3775], ["Ga", 0.5, 0.5, 0.3775], ["Ga", 0.6667, 0.8333, 0.3775], ["Ga", 0.5, 0.0, 0.3775], ["Ga", 0.6667, 0.3333, 0.3775], ["Ga", 0.8333, 0.6667, 0.3775], ["Ga", 0.8333, 0.1667, 0.3775], ["N", 0.1667, 0.6667, 0.3638], ["N", 0.3333, 1.0, 0.3638], ["N", 0.1667, 0.1667, 0.3638], ["N", 0.3333, 0.5, 0.3638], ["N", 0.5, 0.8333, 0.3638], ["N", 0.5, 0.3333, 0.3638], ["N", 0.6667, 0.6667, 0.3638], ["N", 0.8333, 1.0, 0.3638], ["N", 0.6667, 0.1667, 0.3638], ["N", 0.8333, 0.5, 0.3638], ["N", 0.0, 0.8333, 0.3638], ["N", 1.0, 0.3333, 0.3638], ["H", 0.3333, 1.0, 0.342], ["H", 0.1667, 0.1667, 0.342], ["H", 0.3333, 0.5, 0.342], ["H", 0.5, 0.8333, 0.342], ["H", 0.6667, 0.6667, 0.342], ["H", 0.6667, 0.1667, 0.342], ["H", 0.8333, 0.5, 0.342], ["H", 0.0, 0.8333, 0.342], ["H", 1.0, 0.3333, 0.342], ["Ga", 0.0043, 0.5032, 0.9989], ["Ga", 0.1692, 0.834, 0.0001], ["Ga", 0.9977, 0.9984, 0.0013], ["Ga", 0.1683, 0.3319, 0.0087], ["Ga", 0.3388, 0.6718, 0.999], ["Ga", 0.3354, 0.1593, 0.9982], ["Ga", 0.4998, 0.4954, 0.9976], ["Ga", 0.6679, 0.832, 0.0001], ["Ga", 0.5034, 0.9975, 0.0008], ["Ga", 0.6671, 0.3322, 0.9995], ["Ga", 0.8366, 0.6657, 0.0003], ["Ga", 0.8316, 0.169, 0.0001], ["N", 0.1702, 0.6676, 0.0131], ["N", 0.3347, 0.9968, 0.0143], ["N", 0.1699, 0.1645, 0.0137], ["N", 0.3354, 0.5015, 0.0133], ["N", 0.503, 0.8312, 0.0149], ["N", 0.499, 0.3291, 0.0131], ["N", 0.6665, 0.6628, 0.0127], ["N", 0.8333, 0.0025, 0.0136], ["N", 0.6667, 0.1674, 0.0141], ["N", 0.8348, 0.4976, 0.0135], ["N", 0.0028, 0.8343, 0.014], ["N", 0.0016, 0.3349, 0.014], ["Ga", 0.1675, 0.667, 0.0551], ["Ga", 0.3336, 0.9996, 0.0555], ["Ga", 0.1677, 0.1643, 0.0564], ["Ga", 0.3366, 0.5031, 0.056], ["Ga", 0.5005, 0.8333, 0.0558], ["Ga", 0.5, 0.3327, 0.0548], ["Ga", 0.6666, 0.666, 0.0549], ["Ga", 0.8327, 0.0002, 0.0555], ["Ga", 0.666, 0.1669, 0.0556], ["Ga", 0.833, 0.4993, 0.0552], ["Ga", 0.0006, 0.8329, 0.0557], ["Ga", 0.9981, 0.3338, 0.0564], ["N", 0.0, 0.5, 0.0692], ["N", 0.1667, 0.8333, 0.0692], ["N", 0.0, 0.0, 0.0692], ["N", 0.1667, 0.3333, 0.0692], ["N", 0.3333, 0.6667, 0.0692], ["N", 0.3333, 0.1667, 0.0692], ["N", 0.5, 0.5, 0.0692], ["N", 0.6667, 0.8333, 0.0692], ["N", 0.5, 0.0, 0.0692], ["N", 0.6667, 0.3333, 0.0692], ["N", 0.8333, 0.6667, 0.0692], ["N", 0.8333, 0.1667, 0.0692], ["Ga", 0.0, 0.5, 0.111], ["Ga", 0.1667, 0.8333, 0.111], ["Ga", 0.0, 0.0, 0.111], ["Ga", 0.1667, 0.3333, 0.111], ["Ga", 0.3333, 0.6667, 0.111], ["Ga", 0.3333, 0.1667, 0.111], ["Ga", 0.5, 0.5, 0.111], ["Ga", 0.6667, 0.8333, 0.111], ["Ga", 0.5, 0.0, 0.111], ["Ga", 0.6667, 0.3333, 0.111], ["Ga", 0.8333, 0.6667, 0.111], ["Ga", 0.8333, 0.1667, 0.111], ["N", 0.1667, 0.6667, 0.1247], ["N", 0.3333, 1.0, 0.1247], ["N", 0.1667, 0.1667, 0.1247], ["N", 0.3333, 0.5, 0.1247], ["N", 0.5, 0.8333, 0.1247], ["N", 0.5, 0.3333, 0.1247], ["N", 0.6667, 0.6667, 0.1247], ["N", 0.8333, 1.0, 0.1247], ["N", 0.6667, 0.1667, 0.1247], ["N", 0.8333, 0.5, 0.1247], ["N", 0.0, 0.8333, 0.1247], ["N", 1.0, 0.3333, 0.1247], ["Ga", 0.1667, 0.6667, 0.1665], ["Ga", 0.3333, 1.0, 0.1665], ["Ga", 0.1667, 0.1667, 0.1665], ["Ga", 0.3333, 0.5, 0.1665], ["Ga", 0.5, 0.8333, 0.1665], ["Ga", 0.5, 0.3333, 0.1665], ["Ga", 0.6667, 0.6667, 0.1665], ["Ga", 0.8333, 1.0, 0.1665], ["Ga", 0.6667, 0.1667, 0.1665], ["Ga", 0.8333, 0.5, 0.1665], ["Ga", 0.0, 0.8333, 0.1665], ["Ga", 1.0, 0.3333, 0.1665], ["N", 0.0, 0.5, 0.1802], ["N", 0.1667, 0.8333, 0.1802], ["N", 0.0, 0.0, 0.1802], ["N", 0.1667, 0.3333, 0.1802], ["N", 0.3333, 0.6667, 0.1802], ["N", 0.3333, 0.1667, 0.1802], ["N", 0.5, 0.5, 0.1802], ["N", 0.6667, 0.8333, 0.1802], ["N", 0.5, 0.0, 0.1802], ["N", 0.6667, 0.3333, 0.1802], ["N", 0.8333, 0.6667, 0.1802], ["N", 0.8333, 0.1667, 0.1802], ["Ga", 0.0, 0.5, 0.222], ["Ga", 0.1667, 0.8333, 0.222], ["Ga", 0.0, 0.0, 0.222], ["Ga", 0.1667, 0.3333, 0.222], ["Ga", 0.3333, 0.6667, 0.222], ["Ga", 0.3333, 0.1667, 0.222], ["Ga", 0.5, 0.5, 0.222], ["Ga", 0.6667, 0.8333, 0.222], ["Ga", 0.5, 0.0, 0.222], ["Ga", 0.6667, 0.3333, 0.222], ["Ga", 0.8333, 0.6667, 0.222], ["Ga", 0.8333, 0.1667, 0.222], ["N", 0.1667, 0.6667, 0.2356], ["N", 0.3333, 1.0, 0.2356], ["N", 0.1667, 0.1667, 0.2356], ["N", 0.3333, 0.5, 0.2356], ["N", 0.5, 0.8333, 0.2356], ["N", 0.5, 0.3333, 0.2356], ["N", 0.6667, 0.6667, 0.2356], ["N", 0.8333, 1.0, 0.2356], ["N", 0.6667, 0.1667, 0.2356], ["N", 0.8333, 0.5, 0.2356], ["N", 0.0, 0.8333, 0.2356], ["N", 1.0, 0.3333, 0.2356], ["H", 0.3333, 1.0, 0.2574], ["H", 0.1667, 0.1667, 0.2574], ["H", 0.3333, 0.5, 0.2574], ["H", 0.5, 0.8333, 0.2574], ["H", 0.6667, 0.6667, 0.2574], ["H", 0.6667, 0.1667, 0.2574], ["H", 0.8333, 0.5, 0.2574], ["H", 0.0, 0.8333, 0.2574], ["H", 1.0, 0.3333, 0.2574], ["O", 0.825, 0.1806, 0.6407], ["N", 0.8885, 0.9192, 0.6961], ["Ti", 0.4229, 0.0004, 0.8781], ["La", 0.8837, 0.8293, 0.8494], ["O", 0.6755, 0.8376, 0.9607], ["Ti", 0.3991, 0.0067, 0.7109], ["N", 0.0016, 0.8436, 0.9141], ["N", 0.4389, 0.8931, 0.9092], ["La", 0.6574, 0.0675, 0.762], ["O", 0.1297, 0.6922, 0.9064], ["O", 0.838, 0.2093, 0.9616], ["O", 0.6832, 0.6676, 0.8746], ["La", 0.7122, 0.6877, 0.9264], ["O", 0.9996, 0.0126, 0.9621], ["La", 0.1638, 0.1234, 0.6724], ["O", 0.3157, 0.6617, 0.642], ["La", 0.4956, 0.7538, 0.8712], ["N", 0.4445, 0.3271, 0.9054], ["Ti", 0.4857, 0.31, 0.9436], ["O", 0.0505, 0.3352, 0.8399], ["Ti", 0.6202, 0.2863, 0.7143], ["O", 0.2306, 0.3117, 0.8015], ["O", 0.0287, 0.6434, 0.7224], ["O", 0.315, 0.4466, 0.6915], ["O", 0.9113, 0.3111, 0.9094], ["N", 0.3335, 0.1285, 0.9575], ["O", 0.7686, 0.3986, 0.7444], ["Ti", 0.9295, 0.4503, 0.722], ["N", 0.7573, 0.6217, 0.6852], ["O", 0.6941, 0.8977, 0.9075], ["N", 0.1367, 0.1634, 0.9155], ["N", 0.3931, 0.8352, 0.705], ["Ti", 0.3114, 0.4938, 0.6537], ["O", 0.1641, 0.3317, 0.6388], ["Ti", 0.158, 0.658, 0.7982], ["La", 0.5669, 0.4254, 0.8624], ["La", 0.0226, 0.2834, 0.788], ["O", 0.6056, 0.0321, 0.8606], ["N", 0.292, 0.0228, 0.9041], ["O", 0.4941, 0.5406, 0.7678], ["La", 0.5996, 0.9252, 0.6734], ["O", 0.1736, 0.8406, 0.9589], ["Ti", 0.554, 0.5713, 0.8035], ["N", 0.4806, 0.5142, 0.6445], ["O", 0.2427, 0.074, 0.7728], ["O", 0.7304, 0.0504, 0.7138], ["Ti", 0.5107, 0.1725, 0.6498], ["Ti", 0.1231, 0.8368, 0.8855], ["O", 0.2959, 0.2925, 0.8559], ["La", 0.2919, 0.474, 0.9296], ["Ti", 0.8436, 0.8094, 0.6562], ["Ti", 0.2666, 0.1783, 0.8893], ["O", 0.1207, 0.9986, 0.8623], ["N", 0.856, 0.7689, 0.7542], ["La", 0.9956, 0.4896, 0.8734], ["La", 0.879, 0.0899, 0.9258], ["O", 0.7399, 0.7113, 0.8081], ["N", 0.4753, 0.4615, 0.9579], ["La", 0.422, 0.6859, 0.7436], ["Ti", 0.0024, 0.6698, 0.937], ["O", 0.2735, 0.7573, 0.7696], ["La", 0.3614, 0.2956, 0.7527], ["Ti", 0.9054, 0.078, 0.7167], ["O", 0.8817, 0.0535, 0.7581], ["Ti", 0.649, 0.1865, 0.8393], ["Ti", 0.1279, 0.0123, 0.9369], ["Ti", 0.8144, 0.8756, 0.7793], ["N", 0.516, 0.3713, 0.7087], ["O", 0.6288, 0.8467, 0.7758], ["Ti", 0.8064, 0.5041, 0.6572], ["N", 0.9755, 0.4894, 0.6423], ["O", 0.094, 0.4793, 0.6935], ["O", 0.9661, 0.3095, 0.7367], ["N", 0.8828, 0.6864, 0.637], ["O", 0.294, 0.8604, 0.859], ["O", 0.7004, 0.8268, 0.6394], ["La", 0.2252, 0.1095, 0.8199], ["O", 0.754, 0.3591, 0.8546], ["O", 0.8648, 0.6803, 0.9615], ["O", 0.95, 0.9782, 0.8075], ["O", 0.5897, 0.4304, 0.8082], ["O", 0.2507, 0.5078, 0.8786], ["O", 0.9959, 0.2128, 0.6869], ["O", 0.2348, 0.5957, 0.8249], ["O", 0.8536, 0.5216, 0.916], ["O", 0.0081, 0.4933, 0.7859], ["O", 0.4555, 0.5621, 0.8357], ["O", 0.0492, 0.7439, 0.7984], ["Ti", 0.8483, 0.3716, 0.9404], ["O", 0.482, 0.6572, 0.9143], ["La", 0.1714, 0.7108, 0.6795], ["Ti", 0.7725, 0.7442, 0.7154], ["N", 0.0033, 0.5138, 0.9585], ["O", 0.471, 0.1633, 0.8475], ["O", 0.3629, 0.6764, 0.9597], ["O", 0.9965, 0.9758, 0.6392], ["N", 0.6576, 0.3584, 0.6385], ["Ti", 0.5497, 0.528, 0.6857], ["La", 0.1161, 0.8639, 0.7514], ["La", 0.8253, 0.5513, 0.7843], ["O", 0.7248, 0.1857, 0.8044], ["O", 0.2355, 0.4488, 0.7477], ["O", 0.5057, 0.0068, 0.636], ["N", 0.5382, 0.1279, 0.6864], ["N", 0.5002, 0.1369, 0.7407], ["N", 0.5858, 0.6914, 0.7077], ["Ti", 0.1433, 0.3615, 0.7159], ["O", 0.2129, 0.9513, 0.7017], ["N", 0.815, 0.3731, 0.6893], ["Ti", 0.3554, 0.9588, 0.94], ["O", 0.1427, 0.1927, 0.7244], ["Ti", 0.9322, 0.3299, 0.6645], ["Ti", 0.2383, 0.4304, 0.843], ["Ti", 0.521, 0.8317, 0.9386], ["N", 0.5027, 0.9713, 0.9612], ["N", 0.339, 0.1504, 0.6405], ["O", 0.6652, 0.3338, 0.9581], ["O", 0.9881, 0.7028, 0.8601]]}, "structure_after_r2scan": {"lattice_angstrom": [[9.567, 5.524, 0.0], [-9.567, 5.524, 0.0], [0.0, 0.0, 46.803]], "sites_fractional": [["Ga", 0.9961, 0.4997, 0.6022], ["Ga", 0.1661, 0.837, 0.5917], ["Ga", 0.0007, 0.0025, 0.5995], ["Ga", 0.165, 0.3334, 0.599], ["Ga", 0.3332, 0.6705, 0.6008], ["Ga", 0.3336, 0.1694, 0.6011], ["Ga", 0.5021, 0.5023, 0.6038], ["Ga", 0.6715, 0.8323, 0.5998], ["Ga", 0.5031, 0.0011, 0.597], ["Ga", 0.668, 0.3424, 0.5981], ["Ga", 0.8391, 0.6688, 0.5982], ["Ga", 0.8315, 0.1711, 0.6015], ["N", 0.1654, 0.6675, 0.5866], ["N", 0.3353, 0.0021, 0.5847], ["N", 0.1668, 0.1676, 0.5861], ["N", 0.3344, 0.5039, 0.5871], ["N", 0.5027, 0.8318, 0.5865], ["N", 0.4967, 0.3375, 0.5857], ["N", 0.6679, 0.6652, 0.5863], ["N", 0.8338, 0.0044, 0.5867], ["N", 0.6682, 0.172, 0.5852], ["N", 0.8373, 0.5031, 0.5843], ["N", 0.0015, 0.8395, 0.5838], ["N", 0.9992, 0.3356, 0.5865], ["Ga", 0.1661, 0.6641, 0.5439], ["Ga", 0.3352, 0.0025, 0.543], ["Ga", 0.167, 0.1669, 0.5444], ["Ga", 0.3345, 0.5003, 0.5451], ["Ga", 0.5005, 0.8323, 0.5443], ["Ga", 0.4993, 0.3348, 0.5446], ["Ga", 0.6655, 0.6651, 0.5447], ["Ga", 0.8333, 0.0013, 0.5447], ["Ga", 0.6683, 0.1685, 0.544], ["Ga", 0.8341, 0.5001, 0.5436], ["Ga", 0.9983, 0.8341, 0.5425], ["Ga", 0.9994, 0.3333, 0.5448], ["N", 0.0, 0.5, 0.5303], ["N", 0.1667, 0.8333, 0.5303], ["N", 0.0, 0.0, 0.5303], ["N", 0.1667, 0.3333, 0.5303], ["N", 0.3333, 0.6667, 0.5303], ["N", 0.3333, 0.1667, 0.5303], ["N", 0.5, 0.5, 0.5303], ["N", 0.6667, 0.8333, 0.5303], ["N", 0.5, 0.0, 0.5303], ["N", 0.6667, 0.3333, 0.5303], ["N", 0.8333, 0.6667, 0.5303], ["N", 0.8333, 0.1667, 0.5303], ["Ga", 0.0, 0.5, 0.4885], ["Ga", 0.1667, 0.8333, 0.4885], ["Ga", 0.0, 0.0, 0.4885], ["Ga", 0.1667, 0.3333, 0.4885], ["Ga", 0.3333, 0.6667, 0.4885], ["Ga", 0.3333, 0.1667, 0.4885], ["Ga", 0.5, 0.5, 0.4885], ["Ga", 0.6667, 0.8333, 0.4885], ["Ga", 0.5, 0.0, 0.4885], ["Ga", 0.6667, 0.3333, 0.4885], ["Ga", 0.8333, 0.6667, 0.4885], ["Ga", 0.8333, 0.1667, 0.4885], ["N", 0.1667, 0.6667, 0.4748], ["N", 0.3333, 1.0, 0.4748], ["N", 0.1667, 0.1667, 0.4748], ["N", 0.3333, 0.5, 0.4748], ["N", 0.5, 0.8333, 0.4748], ["N", 0.5, 0.3333, 0.4748], ["N", 0.6667, 0.6667, 0.4748], ["N", 0.8333, 1.0, 0.4748], ["N", 0.6667, 0.1667, 0.4748], ["N", 0.8333, 0.5, 0.4748], ["N", 0.0, 0.8333, 0.4748], ["N", 1.0, 0.3333, 0.4748], ["Ga", 0.1667, 0.6667, 0.433], ["Ga", 0.3333, 1.0, 0.433], ["Ga", 0.1667, 0.1667, 0.433], ["Ga", 0.3333, 0.5, 0.433], ["Ga", 0.5, 0.8333, 0.433], ["Ga", 0.5, 0.3333, 0.433], ["Ga", 0.6667, 0.6667, 0.433], ["Ga", 0.8333, 1.0, 0.433], ["Ga", 0.6667, 0.1667, 0.433], ["Ga", 0.8333, 0.5, 0.433], ["Ga", 0.0, 0.8333, 0.433], ["Ga", 1.0, 0.3333, 0.433], ["N", 0.0, 0.5, 0.4193], ["N", 0.1667, 0.8333, 0.4193], ["N", 0.0, 0.0, 0.4193], ["N", 0.1667, 0.3333, 0.4193], ["N", 0.3333, 0.6667, 0.4193], ["N", 0.3333, 0.1667, 0.4193], ["N", 0.5, 0.5, 0.4193], ["N", 0.6667, 0.8333, 0.4193], ["N", 0.5, 0.0, 0.4193], ["N", 0.6667, 0.3333, 0.4193], ["N", 0.8333, 0.6667, 0.4193], ["N", 0.8333, 0.1667, 0.4193], ["Ga", 0.0, 0.5, 0.3775], ["Ga", 0.1667, 0.8333, 0.3775], ["Ga", 0.0, 0.0, 0.3775], ["Ga", 0.1667, 0.3333, 0.3775], ["Ga", 0.3333, 0.6667, 0.3775], ["Ga", 0.3333, 0.1667, 0.3775], ["Ga", 0.5, 0.5, 0.3775], ["Ga", 0.6667, 0.8333, 0.3775], ["Ga", 0.5, 0.0, 0.3775], ["Ga", 0.6667, 0.3333, 0.3775], ["Ga", 0.8333, 0.6667, 0.3775], ["Ga", 0.8333, 0.1667, 0.3775], ["N", 0.1667, 0.6667, 0.3638], ["N", 0.3333, 1.0, 0.3638], ["N", 0.1667, 0.1667, 0.3638], ["N", 0.3333, 0.5, 0.3638], ["N", 0.5, 0.8333, 0.3638], ["N", 0.5, 0.3333, 0.3638], ["N", 0.6667, 0.6667, 0.3638], ["N", 0.8333, 1.0, 0.3638], ["N", 0.6667, 0.1667, 0.3638], ["N", 0.8333, 0.5, 0.3638], ["N", 0.0, 0.8333, 0.3638], ["N", 1.0, 0.3333, 0.3638], ["H", 0.3333, 1.0, 0.342], ["H", 0.1667, 0.1667, 0.342], ["H", 0.3333, 0.5, 0.342], ["H", 0.5, 0.8333, 0.342], ["H", 0.6667, 0.6667, 0.342], ["H", 0.6667, 0.1667, 0.342], ["H", 0.8333, 0.5, 0.342], ["H", 0.0, 0.8333, 0.342], ["H", 1.0, 0.3333, 0.342], ["Ga", 0.0013, 0.502, 0.9989], ["Ga", 0.167, 0.8339, 0.9997], ["Ga", 0.9953, 0.9962, 0.0005], ["Ga", 0.1665, 0.3309, 0.0081], ["Ga", 0.3341, 0.6668, 0.9995], ["Ga", 0.3355, 0.1598, 0.9986], ["Ga", 0.4986, 0.4948, 0.9975], ["Ga", 0.6665, 0.8328, 0.9981], ["Ga", 0.4992, 0.9949, 0.0022], ["Ga", 0.6659, 0.3308, 0.9992], ["Ga", 0.8346, 0.664, 0.9994], ["Ga", 0.8298, 0.1671, 0.0001], ["N", 0.1678, 0.6676, 0.0131], ["N", 0.3313, 0.9958, 0.015], ["N", 0.1675, 0.1629, 0.0133], ["N", 0.334, 0.4993, 0.0137], ["N", 0.5014, 0.827, 0.0148], ["N", 0.4991, 0.3295, 0.0134], ["N", 0.6659, 0.6648, 0.012], ["N", 0.8309, 0.0002, 0.0132], ["N", 0.6648, 0.1658, 0.0143], ["N", 0.8324, 0.4966, 0.0137], ["N", 0.0004, 0.8327, 0.0138], ["N", 0.9999, 0.3336, 0.014], ["Ga", 0.167, 0.6674, 0.0549], ["Ga", 0.3327, 0.9993, 0.0557], ["Ga", 0.1674, 0.164, 0.0559], ["Ga", 0.3362, 0.5025, 0.0559], ["Ga", 0.5007, 0.8324, 0.0556], ["Ga", 0.5003, 0.333, 0.0548], ["Ga", 0.6666, 0.6668, 0.0542], ["Ga", 0.8319, 0.9995, 0.055], ["Ga", 0.666, 0.1672, 0.0556], ["Ga", 0.8325, 0.4995, 0.055], ["Ga", 0.0001, 0.8326, 0.0553], ["Ga", 0.998, 0.3338, 0.0562], ["N", 0.0, 0.5, 0.0692], ["N", 0.1667, 0.8333, 0.0692], ["N", 0.0, 0.0, 0.0692], ["N", 0.1667, 0.3333, 0.0692], ["N", 0.3333, 0.6667, 0.0692], ["N", 0.3333, 0.1667, 0.0692], ["N", 0.5, 0.5, 0.0692], ["N", 0.6667, 0.8333, 0.0692], ["N", 0.5, 0.0, 0.0692], ["N", 0.6667, 0.3333, 0.0692], ["N", 0.8333, 0.6667, 0.0692], ["N", 0.8333, 0.1667, 0.0692], ["Ga", 0.0, 0.5, 0.111], ["Ga", 0.1667, 0.8333, 0.111], ["Ga", 0.0, 0.0, 0.111], ["Ga", 0.1667, 0.3333, 0.111], ["Ga", 0.3333, 0.6667, 0.111], ["Ga", 0.3333, 0.1667, 0.111], ["Ga", 0.5, 0.5, 0.111], ["Ga", 0.6667, 0.8333, 0.111], ["Ga", 0.5, 0.0, 0.111], ["Ga", 0.6667, 0.3333, 0.111], ["Ga", 0.8333, 0.6667, 0.111], ["Ga", 0.8333, 0.1667, 0.111], ["N", 0.1667, 0.6667, 0.1247], ["N", 0.3333, 1.0, 0.1247], ["N", 0.1667, 0.1667, 0.1247], ["N", 0.3333, 0.5, 0.1247], ["N", 0.5, 0.8333, 0.1247], ["N", 0.5, 0.3333, 0.1247], ["N", 0.6667, 0.6667, 0.1247], ["N", 0.8333, 1.0, 0.1247], ["N", 0.6667, 0.1667, 0.1247], ["N", 0.8333, 0.5, 0.1247], ["N", 0.0, 0.8333, 0.1247], ["N", 1.0, 0.3333, 0.1247], ["Ga", 0.1667, 0.6667, 0.1665], ["Ga", 0.3333, 1.0, 0.1665], ["Ga", 0.1667, 0.1667, 0.1665], ["Ga", 0.3333, 0.5, 0.1665], ["Ga", 0.5, 0.8333, 0.1665], ["Ga", 0.5, 0.3333, 0.1665], ["Ga", 0.6667, 0.6667, 0.1665], ["Ga", 0.8333, 1.0, 0.1665], ["Ga", 0.6667, 0.1667, 0.1665], ["Ga", 0.8333, 0.5, 0.1665], ["Ga", 0.0, 0.8333, 0.1665], ["Ga", 1.0, 0.3333, 0.1665], ["N", 0.0, 0.5, 0.1802], ["N", 0.1667, 0.8333, 0.1802], ["N", 0.0, 0.0, 0.1802], ["N", 0.1667, 0.3333, 0.1802], ["N", 0.3333, 0.6667, 0.1802], ["N", 0.3333, 0.1667, 0.1802], ["N", 0.5, 0.5, 0.1802], ["N", 0.6667, 0.8333, 0.1802], ["N", 0.5, 0.0, 0.1802], ["N", 0.6667, 0.3333, 0.1802], ["N", 0.8333, 0.6667, 0.1802], ["N", 0.8333, 0.1667, 0.1802], ["Ga", 0.0, 0.5, 0.222], ["Ga", 0.1667, 0.8333, 0.222], ["Ga", 0.0, 0.0, 0.222], ["Ga", 0.1667, 0.3333, 0.222], ["Ga", 0.3333, 0.6667, 0.222], ["Ga", 0.3333, 0.1667, 0.222], ["Ga", 0.5, 0.5, 0.222], ["Ga", 0.6667, 0.8333, 0.222], ["Ga", 0.5, 0.0, 0.222], ["Ga", 0.6667, 0.3333, 0.222], ["Ga", 0.8333, 0.6667, 0.222], ["Ga", 0.8333, 0.1667, 0.222], ["N", 0.1667, 0.6667, 0.2356], ["N", 0.3333, 1.0, 0.2356], ["N", 0.1667, 0.1667, 0.2356], ["N", 0.3333, 0.5, 0.2356], ["N", 0.5, 0.8333, 0.2356], ["N", 0.5, 0.3333, 0.2356], ["N", 0.6667, 0.6667, 0.2356], ["N", 0.8333, 1.0, 0.2356], ["N", 0.6667, 0.1667, 0.2356], ["N", 0.8333, 0.5, 0.2356], ["N", 0.0, 0.8333, 0.2356], ["N", 1.0, 0.3333, 0.2356], ["H", 0.3333, 1.0, 0.2574], ["H", 0.1667, 0.1667, 0.2574], ["H", 0.3333, 0.5, 0.2574], ["H", 0.5, 0.8333, 0.2574], ["H", 0.6667, 0.6667, 0.2574], ["H", 0.6667, 0.1667, 0.2574], ["H", 0.8333, 0.5, 0.2574], ["H", 0.0, 0.8333, 0.2574], ["H", 1.0, 0.3333, 0.2574], ["O", 0.8262, 0.1838, 0.641], ["N", 0.8878, 0.9266, 0.6951], ["Ti", 0.4177, 0.997, 0.8799], ["La", 0.8604, 0.8345, 0.8557], ["O", 0.6666, 0.8425, 0.9576], ["Ti", 0.3978, 0.0153, 0.7096], ["N", 0.9938, 0.8284, 0.9138], ["N", 0.4517, 0.9068, 0.911], ["La", 0.6546, 0.0731, 0.7606], ["O", 0.121, 0.6785, 0.9061], ["O", 0.8329, 0.2008, 0.9618], ["O", 0.6902, 0.6254, 0.8756], ["La", 0.7102, 0.684, 0.9239], ["O", 0.9886, 0.0001, 0.9615], ["La", 0.1637, 0.1276, 0.6724], ["O", 0.3141, 0.6651, 0.6412], ["La", 0.4447, 0.7348, 0.8686], ["N", 0.4293, 0.3219, 0.9064], ["Ti", 0.4861, 0.3115, 0.9435], ["O", 0.0422, 0.3369, 0.8396], ["Ti", 0.618, 0.2969, 0.715], ["O", 0.2193, 0.316, 0.8035], ["O", 0.0285, 0.6495, 0.7224], ["O", 0.3227, 0.4714, 0.6919], ["O", 0.9106, 0.302, 0.9101], ["N", 0.3408, 0.1337, 0.9583], ["O", 0.7678, 0.4052, 0.7445], ["Ti", 0.929, 0.4568, 0.7222], ["N", 0.7595, 0.6283, 0.685], ["O", 0.7636, 0.8926, 0.8939], ["N", 0.1228, 0.15, 0.9149], ["N", 0.3969, 0.846, 0.7049], ["Ti", 0.3131, 0.5001, 0.6538], ["O", 0.1686, 0.3356, 0.6389], ["Ti", 0.1623, 0.6639, 0.7991], ["La", 0.5587, 0.4035, 0.8616], ["La", 0.0061, 0.2809, 0.789], ["O", 0.5903, 0.0066, 0.8591], ["N", 0.2827, 0.0141, 0.9048], ["O", 0.4937, 0.5445, 0.7701], ["La", 0.6073, 0.9334, 0.6741], ["O", 0.1694, 0.8465, 0.9586], ["Ti", 0.5587, 0.5763, 0.8056], ["N", 0.4817, 0.5187, 0.6444], ["O", 0.2369, 0.0784, 0.7728], ["O", 0.7373, 0.0637, 0.7131], ["Ti", 0.5146, 0.1754, 0.6492], ["Ti", 0.1158, 0.8195, 0.8828], ["O", 0.2801, 0.2779, 0.8558], ["La", 0.2952, 0.4585, 0.9263], ["Ti", 0.8463, 0.8152, 0.6561], ["Ti", 0.2527, 0.1655, 0.8893], ["O", 0.113, 0.9835, 0.863], ["N", 0.861, 0.7785, 0.7548], ["La", 0.986, 0.4747, 0.8736], ["La", 0.8717, 0.0767, 0.9241], ["O", 0.7379, 0.7277, 0.809], ["N", 0.4755, 0.4616, 0.9581], ["La", 0.4252, 0.6891, 0.7439], ["Ti", 0.9919, 0.6563, 0.9358], ["O", 0.2764, 0.7586, 0.7699], ["La", 0.3585, 0.3012, 0.7538], ["Ti", 0.91, 0.0866, 0.7166], ["O", 0.8852, 0.0623, 0.7577], ["Ti", 0.6428, 0.1664, 0.8394], ["Ti", 0.1095, 0.9878, 0.9356], ["Ti", 0.8149, 0.8853, 0.7798], ["N", 0.5147, 0.3829, 0.7098], ["O", 0.6313, 0.857, 0.773], ["Ti", 0.8072, 0.5083, 0.6573], ["N", 0.9761, 0.4934, 0.6425], ["O", 0.0907, 0.4836, 0.6936], ["O", 0.9698, 0.3188, 0.7368], ["N", 0.885, 0.6899, 0.6372], ["O", 0.2896, 0.8434, 0.8621], ["O", 0.7026, 0.8306, 0.6394], ["La", 0.192, 0.0931, 0.8193], ["O", 0.7451, 0.3322, 0.8571], ["O", 0.8575, 0.674, 0.961], ["O", 0.9439, 0.9934, 0.809], ["O", 0.6069, 0.4429, 0.8092], ["O", 0.2439, 0.496, 0.8787], ["O", 0.0004, 0.2216, 0.6867], ["O", 0.2404, 0.6026, 0.8265], ["O", 0.8462, 0.5081, 0.9165], ["O", 0.0084, 0.5021, 0.787], ["O", 0.4507, 0.5536, 0.8369], ["O", 0.0627, 0.7594, 0.7984], ["Ti", 0.8457, 0.3607, 0.941], ["O", 0.4845, 0.6721, 0.9131], ["La", 0.1713, 0.7157, 0.6794], ["Ti", 0.7791, 0.7528, 0.7154], ["N", 0.9977, 0.508, 0.9589], ["O", 0.4665, 0.1478, 0.8479], ["O", 0.3443, 0.6569, 0.9601], ["O", 0.9983, 0.98, 0.6389], ["N", 0.6603, 0.3633, 0.6381], ["Ti", 0.5518, 0.5376, 0.6864], ["La", 0.1251, 0.8677, 0.7515], ["La", 0.8321, 0.5686, 0.7848], ["O", 0.7245, 0.1784, 0.8043], ["O", 0.2388, 0.4532, 0.7481], ["O", 0.513, 0.0113, 0.6359], ["N", 0.542, 0.14, 0.686], ["N", 0.4944, 0.144, 0.74], ["N", 0.5931, 0.7024, 0.7081], ["Ti", 0.1459, 0.3707, 0.7163], ["O", 0.2105, 0.9542, 0.6998], ["N", 0.8148, 0.3809, 0.6893], ["Ti", 0.3545, 0.9726, 0.9419], ["O", 0.1499, 0.2027, 0.7231], ["Ti", 0.9312, 0.3344, 0.6651], ["Ti", 0.2309, 0.4173, 0.841], ["Ti", 0.4924, 0.8137, 0.9414], ["N", 0.4843, 0.9565, 0.9637], ["N", 0.3394, 0.1487, 0.6406], ["O", 0.663, 0.3271, 0.9585], ["O", 0.984, 0.6933, 0.859]]}, "definitions": "The barrier for holes is the channel's valence edge less the insulator's, and that for electrons is the insulator's conduction edge less the channel's. By our own rule, the glass's valence edge passes over one filled level for every 20 anions, which in oxides usually puts it 0.2 to 0.7 eV under the highest, and with nitrogen can put it further. Its conduction edge passes over up to as many empty levels that are spread over fewer than ten atoms.", "run_times": ["r²SCAN and HSE06 on the channel's crystal (4 atoms): 11 s on 16 vCPUs (Intel Xeon).", "melt, quench and vibrations of the glass with PET-MAD, 6 runs (103 atoms): 1,806 to 2,824 s each on 4 vCPUs (AMD EPYC).", "r²SCAN relaxation of the glass in the DFT code, 6 runs (103 atoms): 212 to 596 s each on 16 vCPUs (AMD EPYC, Intel Xeon).", "levels of the glass in the DFT code, once with HSE06 and twice with dielectric-dependent PBE0, 6 runs (103 atoms): 296 to 743 s each on 16 vCPUs (AMD EPYC, Intel Xeon).", "melt and quench of the insulator on the channel with PET-MAD, 10 runs (286 atoms): 671 to 1,709 s each on 16 vCPUs (AMD EPYC, Intel Xeon).", "r²SCAN relaxation of the stack in the DFT code, 10 runs (376 atoms): 395 to 1,137 s each on 16 vCPUs (AMD EPYC, Intel Xeon)."]}